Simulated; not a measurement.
{"formula": "PtAsP", "space_group": "P2_1/c", "property": "plasma frequency and Fermi velocity", "method": {"name": "r²SCAN", "program": "The DFT code and BoltzTraP2 26.3.1", "known_error": "In our tests on 28 metals, its plasma frequencies missed the measured ones by 13% in the median and were mostly too high, most of all in the magnets Fe and FeSn, at 1.7 and 2.6 times the measured."}, "notes": ["BoltzTraP2 interpolated the bands from 2076 irreducible k-points. The sums over the Fermi surface are at 300 K, without spin–orbit coupling. The plasma frequency is Drude's, unscreened. All electrons are taken to have one mean free path λ, which isn't calculated. Correlations that make electrons heavier are left out."], "caution": "Some of these results are doubtful; see the notes after them.", "values": {"plasma_frequency_eV": 1.0, "rms_fermi_velocity_1e5_m_per_s": 3.8, "resistivity_times_mean_free_path_1e-16_ohm_m2": 200, "lowest_plasma_frequency_eV": 0.88, "highest_plasma_frequency_eV": 1.09, "resistivity_times_mean_free_path_along_best_axis_1e-16_ohm_m2": 176, "resistivity_times_mean_free_path_along_worst_axis_1e-16_ohm_m2": 233}, "structure": {"cell": {"a": 6.023, "b": 5.875, "c": 6.016, "beta": 102.17}, "sites": [["Pt", "4e", 0.2387, 0.0096, 0.246], ["As", "4e", 0.3464, 0.6176, 0.154], ["P", "4e", 0.1471, 0.1172, 0.8526]], "relaxed_in": "r²SCAN", "starting_structure": "a calculated one from the Alexandria database"}, "ground_state": {"method": "r²SCAN", "program": "dft", "energy_above_hull_meV_per_atom": 54, "magnetic_order": "none"}, "notes_on_the_results": {"notes": ["The plasma frequency is 1.09 eV at 13° from [101], 1.02 at 13° from [10−1] and 0.88 along b, with a root mean square of 1.00. On their own k-mesh, these sums have 0.046 states per eV and atom at the Fermi level.", "The resistivity times λ is 176 × 10⁻¹⁶ Ω m² at 11° from [101], 200 at 11° from [10−1] and 233 along b, with a harmonic mean of 200.", "In this method it has few carriers, whose number rests on a slight overlap of the bands, so these figures are only rough.", "The remaining notes are on the crystal's structure and ground state.", "Another structure of this formula, one from the Materials Project in space group P2_13, lies 36 meV per atom below the crystal."]}, "run_times": {"this_property": ["r²SCAN single point with band energies, 8 runs (12 atoms, 224 k-points): from 13 s (bands at 287 k-points) to 38 s (bands at 1,038 k-points) on 16 vCPUs (AMD EPYC), summing to 3.2 min.", "BoltzTraP2, band interpolation and Boltzmann transport, 4 runs (12 atoms, 4 bands): from 2 s (109 irreducible k-points) to 16 s (2,076 irreducible k-points) on 4 vCPUs (AMD EPYC), summing to 24 s.", "Together these used 54 vCPU-minutes."]}}